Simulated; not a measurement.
{"material": "amorphous Ge₂₇As₁₈Te₅₅", "family": "selector and phase-change alloys", "design": {"base": "Te", "second": "Ge", "second_percent": 27, "third": "As", "third_percent": 18, "fourth": null, "fourth_percent": 0}, "nominal_atomic_percent": {"As": 18.0, "Ge": 27.0, "Te": 55.0}, "method": "One cell of this glass, which learned potentials quenched from the melt and DFT then relaxed. One cell's values scatter about the glass's. The melts were cooled under a load, which was chosen to bring six trial glasses near their measured densities. So fast a quench leaves more disorder than a real glass has, and the composition may really crystallise or unmix. VASP then calculated the cells in r²SCAN+rVV10 at one k-point, without spin. A cell counts as relaxed if no force is over 0.15 eV/Å. A learned potential proposes how the ions follow a strain or a field, and directions in which it slides are pinned. That can leave one cell's modulus a fifth too high. The moduli are Voigt's averages, an upper bound. Neighbours are counted within 0.4 Å of the sum of their covalent radii but not across four-membered rings, and their means are over the atoms. The mean bond length averages each kind of bond's median. The formation energy is from the elements' crystals and molecules, whose runs had their own cutoff and k-meshes, with no correction. The electrons' responses are plain r²SCAN's. The spectrum is of independent electrons on a finer mesh, with the empty bands raised by HSE06's shift. Tauc's line is fitted where α is 100,000 to 400,000 per cm. The index is at 1550 nm, from that spectrum alone. The index leaves out the defects' absorption, below the Tauc gap or under 0.25 eV in r²SCAN. A nearly gapless cell's index can be a fifth from the others'.", "check_against_measurements": {"summary": "Against measurements on chalcogenide films and glasses, this method's mean error, and its root-mean-square error in a change, were: density 3% low and 4% (32 cases, and 1 with no value); Young's modulus 14% low and 20% (32 cases); index 7% high and 11% (18 cases); dielectric constant κ 4% high and 24% (8 cases, and 2 with no value); Tauc gap 22% low and 29% (27 cases). Over amorphous materials of all sorts, they were 1% high and 2% for 50 bond lengths, and 1% high and 13% for 53 coordination numbers. Between like materials the Tauc gap did no better than predicting no change. There were too few cases to judge dielectric constant κ. No formation energy or thermal conductivity was compared.", "properties": {"density": {"bar": "met", "least_change_taken_as_resolved": "10%"}, "Young's modulus": {"bar": "missed, with an error in a change of 20%, against a bar of 13% and 44% for predicting no change", "least_change_taken_as_resolved": "22%"}, "refractive index": {"bar": "missed, with an error in a change of 11%, against a bar of 3.5% and 22% for predicting no change", "least_change_taken_as_resolved": "13%"}, "mean bond length": {"bar": "missed, with an error in a change of 2.7% among films, against a bar of 2% and 22% for predicting no change", "least_change_taken_as_resolved": "4%"}, "mean coordination number": {"bar": "missed, with an error in a change of 13% (15% among films), against a bar of 10% and 69% for predicting no change", "least_change_taken_as_resolved": "17%"}}, "failed": {"Tauc gap, between like materials": "an error in a change of 29%, against a bar of 9% and 24% for predicting no change"}}, "atoms_in_the_cell": {"As": 18, "Ge": 27, "Te": 55}, "density_g_per_cm3": 5.344, "youngs_modulus_gpa": 22.508, "mean_coordination": 2.76, "mean_bond_length_angstrom": 2.637, "formation_energy_ev_per_atom": 0.073, "static_dielectric_constant": 25.721, "refractive_index": 4.462, "tauc_gap_ev": 0.603, "bulk_modulus_gpa": 18.093, "shear_modulus_gpa": 8.706, "electronic_dielectric_constant": 15.409, "hse06_gap_between_levels_at_gamma_ev": 0.687, "failures": [], "structure_from_the_learned_potential": {"cubic_cell_side_angstrom": 14.686, "positions_angstrom": {"As": [[8.473, 0.901, 9.147], [2.939, 4.575, 6.065], [0.644, 14.214, 9.716], [5.939, 6.679, 11.739], [12.792, 2.742, 3.661], [11.968, 4.226, 5.484], [2.051, 5.696, 9.174], [14.274, 4.915, 6.168], [7.969, 11.85, 10.597], [10.164, 9.201, 2.351], [10.157, 6.794, 3.071], [7.724, 7.674, 10.38], [14.535, 5.3, 10.246], [4.835, 10.347, 11.901], [3.513, 4.512, 10.82], [8.755, 6.013, 1.146], [14.312, 0.388, 1.216], [6.134, 12.473, 12.157]], "Ge": [[13.76, 9.8, 2.788], [11.43, 0.28, 6.237], [1.699, 8.4, 11.922], [12.344, 2.401, 7.133], [13.389, 6.122, 8.199], [7.168, 12.668, 14.371], [13.769, 2.97, 12.944], [6.584, 9.872, 10.22], [5.373, 8.469, 13.377], [6.245, 12.488, 7.165], [2.323, 2.682, 0.493], [4.57, 12.984, 5.464], [9.593, 10.818, 12.123], [10.102, 7.565, 6.735], [2.124, 11.658, 3.271], [3.544, 4.104, 3.753], [6.665, 4.785, 5.805], [11.585, 3.48, 1.686], [0.153, 4.143, 3.13], [12.192, 8.328, 5.656], [11.449, 8.675, 9.99], [7.426, 12.84, 3.329], [1.392, 11.649, 0.078], [5.866, 11.571, 1.606], [5.29, 4.491, 9.087], [0.328, 12.752, 6.233], [11.414, 0.126, 10.239]], "Te": [[2.79, 2.063, 10.493], [5.889, 6.747, 7.939], [14.023, 7.287, 11.911], [0.385, 4.445, 0.325], [5.275, 10.24, 8.015], [9.694, 13.978, 2.538], [12.031, 5.831, 0.526], [1.423, 0.531, 13.975], [6.075, 14.493, 8.865], [3.697, 12.892, 0.492], [13.807, 7.216, 3.944], [6.07, 3.591, 3.228], [6.932, 0.52, 0.085], [2.48, 14.255, 6.45], [12.101, 9.217, 0.582], [6.736, 9.101, 0.854], [2.07, 2.034, 3.085], [8.555, 3.248, 6.933], [7.359, 4.738, 12.704], [2.771, 8.183, 9.588], [11.374, 2.674, 9.549], [4.48, 10.692, 4.156], [4.773, 2.955, 7.008], [11.947, 11.096, 11.169], [4.628, 3.479, 14.168], [10.79, 5.759, 8.509], [9.607, 9.638, 8.184], [8.264, 7.217, 4.899], [2.577, 12.8, 10.943], [7.705, 3.713, 9.871], [6.222, 6.254, 2.071], [4.013, 6.933, 5.524], [9.249, 0.242, 11.678], [8.984, 3.438, 1.646], [0.237, 2.603, 7.412], [13.931, 12.323, 8.539], [9.421, 1.069, 4.764], [0.867, 10.416, 5.326], [3.048, 7.315, 13.863], [13.629, 8.722, 7.869], [13.572, 14.443, 11.689], [4.936, 1.177, 12.698], [8.264, 11.849, 5.666], [12.169, 1.51, 14.642], [11.347, 10.479, 4.419], [5.608, 0.004, 3.811], [10.364, 13.483, 8.155], [2.758, 6.387, 2.826], [9.708, 12.069, 14.398], [9.465, 8.2, 12.327], [11.566, 4.644, 12.728], [13.663, 12.545, 0.906], [0.853, 10.978, 12.156], [1.657, 9.554, 1.62], [13.18, 13.811, 4.671]]}}, "structure_relaxed_by_dft": {"cubic_cell_side_angstrom": 14.75, "positions_angstrom": {"As": [[8.628, 1.002, 9.108], [2.918, 4.613, 6.183], [0.664, 14.261, 9.639], [5.945, 6.842, 11.676], [12.862, 2.764, 3.762], [12.055, 4.357, 5.523], [2.041, 5.759, 9.238], [14.369, 5.037, 6.234], [8.104, 11.91, 10.47], [10.039, 9.17, 2.474], [10.175, 6.783, 3.239], [7.776, 7.727, 10.275], [14.595, 5.384, 10.335], [4.969, 10.492, 11.878], [3.46, 4.645, 10.976], [8.819, 5.978, 1.277], [14.33, 0.284, 1.33], [6.179, 12.678, 11.797]], "Ge": [[13.601, 9.729, 2.626], [11.481, 0.393, 6.209], [1.789, 8.542, 11.953], [12.412, 2.494, 7.145], [13.433, 6.203, 8.266], [6.998, 13.057, 14.054], [13.796, 2.989, 13.037], [6.664, 9.952, 10.158], [5.553, 8.627, 13.381], [6.286, 12.544, 7.084], [2.215, 2.658, 0.571], [4.583, 12.977, 5.348], [9.531, 10.865, 12.195], [10.219, 7.709, 6.787], [1.997, 11.704, 2.969], [3.534, 4.119, 3.852], [6.732, 4.527, 5.962], [11.644, 3.485, 1.794], [0.134, 4.207, 3.161], [12.318, 8.446, 5.688], [11.566, 8.788, 10.146], [7.624, 12.811, 3.415], [1.255, 11.895, 0.014], [6.161, 11.07, 2.17], [5.275, 4.457, 9.257], [0.29, 12.875, 6.168], [11.518, 0.217, 10.452]], "Te": [[2.501, 2.264, 10.843], [5.967, 6.671, 8.022], [14.222, 7.329, 12.084], [0.351, 4.501, 0.356], [5.221, 10.379, 8.034], [9.782, 13.91, 2.483], [12.016, 5.824, 0.577], [1.477, 0.416, 14.246], [6.225, 14.666, 8.649], [4.707, 12.268, 0.407], [13.861, 7.275, 3.93], [6.046, 3.498, 3.391], [7.189, 0.812, 14.516], [2.511, 14.287, 6.342], [11.827, 9.291, 0.531], [7.084, 8.866, 0.815], [2.008, 2.073, 3.168], [8.763, 2.971, 6.98], [7.293, 4.897, 12.796], [2.722, 8.261, 9.568], [11.625, 2.717, 9.65], [4.28, 10.572, 4.073], [4.683, 2.874, 7.178], [11.961, 11.211, 11.434], [4.466, 3.503, 14.343], [10.816, 5.875, 8.557], [9.794, 9.802, 8.256], [8.289, 7.198, 5.057], [2.536, 12.827, 10.911], [7.668, 3.766, 10.203], [6.275, 6.191, 2.16], [4.174, 6.876, 5.68], [9.45, 0.323, 11.986], [9.039, 3.418, 1.834], [0.272, 2.596, 7.247], [13.978, 12.369, 8.484], [9.416, 0.996, 4.705], [0.802, 10.581, 5.106], [3.19, 7.561, 13.921], [13.788, 8.786, 7.901], [13.781, 14.493, 11.685], [4.839, 1.342, 12.705], [8.345, 11.757, 5.723], [12.217, 1.507, 0.083], [11.328, 10.544, 4.39], [5.67, 14.558, 3.616], [10.499, 13.756, 8.269], [2.813, 6.379, 2.868], [9.271, 11.883, 14.594], [9.48, 8.233, 12.264], [11.621, 4.71, 12.814], [13.479, 12.602, 0.778], [0.734, 11.037, 12.08], [1.336, 9.56, 1.392], [13.085, 13.776, 4.66]]}}, "run_times": ["melt and quench on a learned NEP in LAMMPS, and an anneal on PET-MAD-S 1.6, 6 runs (100 atoms): 991 to 1,114 s each on 4 vCPUs (AMD EPYC).", "r²SCAN+rVV10 relaxation in VASP, 6 runs (100 atoms): 728 to 2,196 s each on 16 vCPUs (AMD EPYC, Intel Xeon).", "r²SCAN response to a field in VASP, 4 runs (100 atoms): 2,799 to 6,384 s each on 16 vCPUs (AMD EPYC, Intel Xeon).", "r²SCAN+rVV10 force constants in VASP, 3 runs (100 atoms): 540 to 1,611 s each on 16 vCPUs (AMD EPYC).", "r²SCAN+rVV10 elastic constants in VASP, 6 runs (100 atoms): 863 to 1,674 s each on 16 vCPUs (AMD EPYC, Intel Xeon).", "HSE06 levels in VASP, 4 runs (100 atoms): 232 to 307 s each on 16 vCPUs (AMD EPYC).", "r²SCAN optical spectrum in VASP, 4 runs (100 atoms): 390 to 1,076 s each on 16 vCPUs (AMD EPYC, Intel Xeon)."]}